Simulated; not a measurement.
{"formula": "SrMgSnSe4", "space_group": "Fdd2", "property": "relaxed structure and ground state", "method": {"name": "BLYP", "program": "dft", "in_general": "The crystal is relaxed with density functional theory in a plane-wave PAW code, using BLYP, a GGA functional, with spin. DFT starts from a learned potential's guess (PET-MAD or PET-OMat) where that lies near the starting structure, and from the starting structure too where the guess goes far. A few collinear magnetic orders are tried wherever a moment survives, and the relaxation keeps the starting symmetry unless such an order lowers it. All this is at 0 K, for perfectly ordered crystals, without zero-point energy, spin–orbit coupling, a Hubbard U or long-range dispersion forces."}, "values": {"volume_Å3_per_atom": 31.96, "density_g_per_cm3": 4.06, "formation_energy_eV_per_atom": -1.158, "band_gap_eV": 1.66, "least_direct_gap_eV": 1.68, "magnetic_order": "none"}, "structure": {"cell": {"a": 22.709, "b": 22.848, "c": 13.798}, "sites": [["Sr", "8a", 0, 0, 0], ["Sr", "8a", 0, 0, 0.4965], ["Sr", "16b", 0.0024, 0.2474, 0.9977], ["Mg", "16b", 0.0727, 0.3744, 0.2825], ["Mg", "16b", 0.1112, 0.3763, 0.7485], ["Sn", "16b", 0.0702, 0.1249, 0.2073], ["Sn", "16b", 0.1133, 0.1249, 0.7458], ["Se", "16b", 0.0295, 0.1236, 0.8725], ["Se", "16b", 0.0305, 0.376, 0.6168], ["Se", "16b", 0.0409, 0.3743, 0.1013], ["Se", "16b", 0.0426, 0.1266, 0.3896], ["Se", "16b", 0.1239, 0.2123, 0.6258], ["Se", "16b", 0.1242, 0.0391, 0.6226], ["Se", "16b", 0.1244, 0.0373, 0.1262], ["Se", "16b", 0.1243, 0.2117, 0.1232]], "relaxed_in": "BLYP", "starting_structure": "a measured one from the Crystallography Open Database", "before_relaxation": {"space_group": "Fdd2", "cell": {"a": 21.76, "b": 21.858, "c": 13.406}, "sites": [["Sr", "8a", 0, 0, 0], ["Sr", "8a", 0, 0, 0.4958], ["Sr", "16b", 0.002, 0.2473, 0.9963], ["Mg", "16b", 0.0738, 0.3746, 0.2809], ["Mg", "16b", 0.1118, 0.3765, 0.7493], ["Sn", "16b", 0.0693, 0.1251, 0.2063], ["Sn", "16b", 0.1148, 0.1246, 0.7467], ["Se", "16b", 0.0317, 0.1232, 0.875], ["Se", "16b", 0.0323, 0.3758, 0.614], ["Se", "16b", 0.0377, 0.3743, 0.1014], ["Se", "16b", 0.0395, 0.1267, 0.3861], ["Se", "16b", 0.1225, 0.2146, 0.6289], ["Se", "16b", 0.1234, 0.037, 0.6249], ["Se", "16b", 0.1241, 0.0352, 0.1288], ["Se", "16b", 0.1236, 0.2144, 0.1262]]}}, "measured": ["Measured at an unlisted temperature: a = 21.760 Å, b = 21.858 Å and c = 13.406 Å (Assoud et al., Chemistry of Materials, 2004; COD 4000405). The relaxed volume is 12.3% larger. In the measured cell, the relaxed fractional coordinates put every atom within 0.09 Å of its measured place."], "notes_on_the_results": {"notes": ["Relaxed SrMgSnSe₄: space group Fdd2, 56 atoms in the primitive cell, 31.96 Å³ per atom, 4.06 g/cm³", "Neighbours: Sr1, Sr2 and Sr3 have 8 Se at 3.33 to 3.49 Å. Mg1 and Mg2 have 4 Se at 2.58 to 2.66 Å [MgSe₄, with angles of 96 to 126°]. Sn1 and Sn2 have 4 Se at 2.59 to 2.62 Å [SnSe₄, with angles of 99 to 123°]. Se1, Se2, Se3, Se4, Se5, Se6, Se7 and Se8 have 1 Sn at 2.59 to 2.62 Å, 1 Mg at 2.58 to 2.66 Å and 2 Sr at 3.33 to 3.49 Å. The shortest Mg–Sn distance is 3.43 Å.", "Formation energy: −1.158 eV per atom, from fcc Sr (space group Fm-3m), hcp Mg (space group P6_3/mmc), grey Sn (space group Fd-3m) and trigonal Se (space group P3_121).", "Magnetism: no moments survive from a start with parallel spins.", "Band gap (BLYP): 1.66 eV, indirect, from a point near k = (0.77, 0, 0.03) to Γ. At their nearest, the two edges' k-points lie 0.21 Å⁻¹ apart. The least direct gap is 1.68 eV, at Γ. Here k is in the reciprocal axes of the conventional cell."]}, "run_times": {"this_calculation": ["The learned potential PET-MAD, first guess at the structure, which DFT may not use (56 atoms): 12 s on 4 vCPUs (Intel Xeon).", "BLYP single point, 2 runs (56 atoms): 41 s (9 k-points, spin-polarised) and 56 s (3×3×3 k-mesh) on 16 vCPUs.", "BLYP relaxation (56 atoms, 9 k-points, 7 steps): 62 s on 16 vCPUs (Intel Xeon).", "BLYP single point with band energies, 3 runs (56 atoms, 9 k-points): from 53 s (bands at 13 k-points) to 1.9 min (bands at 29 k-points) on 16 vCPUs, summing to 4.1 min.", "Together these used 1.8 vCPU-hours."]}}